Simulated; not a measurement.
{"formula": "LaCoGa4", "space_group": "Cmcm", "property": "Bader charges", "method": {"name": "r²SCAN, with Bader's analysis of the density", "program": "our DFT code", "known_error": "In our tests on over 100 crystals, our DFT code's and VASP's mean charges of an element differed by 0.01 e in the median, and by about 0.3 e at most, in perchlorates, where our DFT code's match a calculation with all the electrons."}, "notes": ["Sites are numbered by element in the order of the structure's list, and are given only where an element's atoms differ by 0.05 e or more.", "A Bader charge is not an oxidation state: in a salt it's usually smaller, and in an alloy it also counts how the atoms share the space.", "Our own script averages the atoms' charges, and gives any maximum of the density on a bond between two like atoms of a non-metal or metalloid to those atoms.", "Electrons between the atoms, as in an electride, count as an atom's unless the density has a maximum there.", "The remaining notes are on the crystal's structure and ground state.", "r²SCAN puts the magnetic metals Cr, Fe and Co too low in energy beside many of their compounds, so one that has been made can seem unstable, most of all where that element is among its competing phases."], "values": {"mean_charges_e": {"La": 1.37, "Co": -0.65, "Ga": -0.18}, "charges_of_unlike_sites_e": {"Ga1": -0.43, "Ga2": -0.17, "Ga3": -0.06}, "mean_basin_volumes_Å3": {"La": 21.4, "Co": 14.6, "Ga": 18.2}}, "structure": {"cell": {"a": 4.158, "b": 16.026, "c": 6.53}, "sites": [["La", "4c", 0, 0.3854, 0.25], ["Co", "4c", 0, 0.7241, 0.25], ["Ga", "4a", 0, 0, 0], ["Ga", "4c", 0, 0.5799, 0.25], ["Ga", "8f", 0, 0.1937, 0.055]], "relaxed_in": "r²SCAN", "starting_structure": "a calculated one from the Alexandria database"}, "ground_state": {"method": "r²SCAN", "program": "our DFT code", "energy_above_hull_meV_per_atom": 41, "magnetic_order": "none"}, "run_times": {"this_property": ["Our DFT code, r²SCAN single point with Bader charges (12 atoms, 384 k-points): 59 s on 4 vCPUs (AMD EPYC)."]}}